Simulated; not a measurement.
{"formula": "Ti2ZnC", "space_group": "P6_3/mmc", "property": "surface energy and work function", "of": {"face": "(1 0 -1 0)", "termination": "Zn (out of Ti2Zn), with 2 Ti (out of Ti2Zn) at 0.88 Å and 2 C at 1.76 Å beneath it as cut"}, "method": {"name": "r²SCAN on a slab", "program": "dft", "known_error": "In our r²SCAN tests, work functions were 0.2 eV too low on average and up to 0.7 (37 faces of 16 crystals), and five elements' mean surface energies within 21% of measurement; compounds' are untested."}, "notes": ["The surface stress is rough: in our test on one face of a metal, it went from 0.8 to 1.9 N/m with the mesh and the thickness.", "The cut isn't flat, but goes round some atoms.", "The cut breaks 28.9 Ti–Ti (2.90 to 3.04 Å), 9.6 Ti–C (2.10 Å), 9.6 Ti–Zn (2.86 Å) and 9.6 Zn–Zn (3.04 Å) bonds per nm², for the two new faces together.", "The slab is bare and stoichiometric. A learned potential (PET-OMat) chose its cut and starting positions, from which r²SCAN relaxed it. A reconstruction may have been missed, and no other thickness was tried."], "caution": "Some of these results are doubtful; see the notes after them.", "values": {"surface_energy_J_per_m2": 1.67, "work_function_eV": 3.42, "tensile_surface_stress_averaged_over_directions_N_per_m": 0.0, "outer_atoms_move_out_from_slab_middle_A": {"Zn": -1.59}}, "structure": {"cell": {"a": 3.042, "c": 13.663}, "sites": [["Ti", "4f", "1/3", "2/3", 0.5846], ["Zn", "2c", "1/3", "2/3", 0.25], ["C", "2a", 0, 0, 0]], "relaxed_in": "r²SCAN", "starting_structure": "a calculated one from the Open Quantum Materials Database", "slab": {"atoms": 32, "thickness_A": 10.5, "surface_cell": {"a": 3.04, "b": 13.66, "gamma": 90.0}}}, "ground_state": {"method": "r²SCAN", "program": "dft", "energy_above_hull_meV_per_atom": 62, "magnetic_order": "none"}, "notes_on_the_results": {"notes": ["Relaxing moves Zn atoms by up to 1.6 Å, so the values are of a face that has rearranged, and may no longer end as it was cut.", "The remaining notes are on the crystal's structure and ground state.", "Another structure of this formula, one from Alexandria in space group R-3m, lies 28 meV per atom below the crystal."]}, "run_times": {"this_property": ["The learned potential PET-OMat, first guess at the structure, which DFT may not use (8 atoms): 11 s on 4 vCPUs (AMD EPYC).", "The learned potential PET-OMat, screening and relaxations of candidate slabs, 3 runs (at most 112 atoms): from 66 s (1 face) to 7.2 min (13 faces) on 16 vCPUs, summing to 9.8 min.", "r²SCAN relaxation in a fixed cell (8 atoms, 144 k-points, cell with vacuum, 4 steps): 26 s on 4 vCPUs (AMD EPYC).", "r²SCAN relaxation in a fixed cell, 2 runs (32 atoms, 36 k-points, cell with vacuum): 47 s (6 steps) and 92 s (5 steps) on 16 vCPUs (AMD EPYC).", "r²SCAN single point, 4 runs (8 atoms): from 16 s (324 k-points, cell with vacuum) to 97 s (1,872 k-points) on 4 vCPUs (AMD EPYC), summing to 3.2 min.", "r²SCAN single point, 2 runs (32 atoms, 72 k-points, cell with vacuum): 42 to 78 s each on 16 vCPUs (AMD EPYC).", "Together these used 4.0 vCPU-hours.", "These runs were for 3 cuts of its faces together."]}}